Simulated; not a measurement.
{"material": "amorphous Si₅₃Ge₃₂Ca₁₅ oxide", "family": "silicate glasses and oxynitrides", "design": {"base": "Si", "second": "Ge", "second_percent": 32, "third": "Ca", "third_percent": 15, "fourth": null, "fourth_percent": 0, "nitrogen": 0}, "nominal_atomic_percent": {"Ca": 5.26, "Ge": 11.23, "O": 64.91, "Si": 18.6}, "method": "One cell of this glass, which learned potentials quenched from the melt and DFT then relaxed. One cell's values scatter about the glass's. Springs kept the hot anions from pairing. So fast a quench leaves more disorder than a real glass has, and the composition may really crystallise or unmix. VASP then calculated the cells in r²SCAN+rVV10 at one k-point, without spin. A cell counts as relaxed if no force is over 0.15 eV/Å. A learned potential proposes how the ions follow a strain or a field, and directions in which it slides are pinned. That can leave one cell's modulus a fifth too high. The moduli are Voigt's averages, an upper bound. Neighbours are counted within 1.32 times the cation's usual distance to its three nearest anions, and their means are over the cations. The mean bond length averages each kind of bond's median. The formation energy is from the elements' crystals and molecules, whose runs had their own cutoff and k-meshes, with no correction. The electrons' responses are plain r²SCAN's. The spectrum is of independent electrons on a finer mesh, with the empty bands raised by HSE06's shift. Tauc's line is fitted where α is 30,000 to 200,000 per cm, and no gap is given where it ends well below the cells' lowest transitions. The index is at 633 nm, from ε∞ in a finite field, with that spectrum's dispersion.", "check_against_measurements": {"summary": "Against measurements on dense films and bulk glasses of oxides and oxynitrides, this method's mean error, and its root-mean-square error in a change, were: density 1% low and 5% (45 cases); Young's modulus 18% low and 21% (29 cases); index 1% high and 3% (34 cases); dielectric constant κ 3% low and 37% (76 cases); Tauc gap 13% low and 23% (31 cases, and 1 with no value). Over amorphous materials of all sorts, they were 1% high and 2% for 50 bond lengths, and 1% high and 13% for 53 coordination numbers. No formation energy or thermal conductivity was compared.", "properties": {"density": {"bar": "met", "least_change_taken_as_resolved": "12%"}, "Young's modulus": {"bar": "missed, with an error in a change of 21% (23% among films), against a bar of 11% and 64% for predicting no change", "least_change_taken_as_resolved": "26%"}, "refractive index": {"bar": "missed, with an error in a change of 4.1% among films, against a bar of 3.5% and 19% for predicting no change", "least_change_taken_as_resolved": "7%"}, "dielectric constant κ": {"bar": "missed, with an error in a change of 37% (45% among films), against a bar of 15% and 90% for predicting no change", "least_change_taken_as_resolved": "57%"}, "Tauc gap": {"bar": "missed, with an error in a change of 23%, against a bar of 9% and 39% for predicting no change", "least_change_taken_as_resolved": "26%"}, "mean bond length": {"bar": "missed, with an error in a change of 2.7% among films, against a bar of 2% and 22% for predicting no change", "least_change_taken_as_resolved": "4%"}, "mean coordination number": {"bar": "missed, with an error in a change of 13% (15% among films), against a bar of 10% and 69% for predicting no change", "least_change_taken_as_resolved": "17%"}}}, "atoms_in_the_cell": {"Ca": 5, "Ge": 11, "O": 65, "Si": 19}, "density_g_per_cm3": 3.004, "youngs_modulus_gpa": 56.562, "mean_coordination": 4.4, "mean_bond_length_angstrom": 1.844, "formation_energy_ev_per_atom": -2.612, "bulk_modulus_gpa": 36.838, "shear_modulus_gpa": 22.732, "failures": [], "structure_from_the_learned_potential": {"cubic_cell_side_angstrom": 11.332, "positions_angstrom": {"Ca": [[9.289, 9.721, 5.314], [9.608, 2.108, 5.637], [3.417, 2.543, 0.173], [1.656, 10.708, 5.327], [9.005, 10.248, 0.958]], "Ge": [[4.026, 8.235, 7.717], [2.448, 8.603, 2.923], [0.21, 7.534, 4.791], [3.345, 10.512, 10.739], [8.048, 6.93, 8.25], [7.181, 4.902, 6.082], [4.941, 7.965, 0.806], [4.991, 8.92, 4.939], [7.638, 2.349, 0.301], [1.02, 10.587, 1.333], [6.905, 11.293, 3.974]], "O": [[4.144, 9.921, 8.107], [11.285, 10.598, 11.169], [2.478, 0.125, 0.613], [2.078, 9.911, 9.725], [4.534, 9.309, 11.092], [3.874, 3.26, 6.626], [7.479, 6.515, 6.656], [8.371, 0.854, 0.243], [3.486, 3.704, 4.096], [4.247, 0.469, 9.901], [1.848, 10.287, 2.95], [4.005, 1.736, 2.401], [3.448, 4.726, 9.994], [2.183, 4.052, 1.017], [9.927, 5.08, 2.868], [8.247, 5.505, 9.25], [3.295, 9.05, 4.535], [0.615, 0.786, 9.151], [8.46, 4.718, 4.896], [8.808, 9.49, 9.885], [5.763, 5.004, 9.084], [7.363, 3.091, 10.049], [11.115, 9.68, 8.662], [8.333, 9.9, 7.262], [7.851, 6.694, 3.069], [4.864, 0.971, 7.368], [5.176, 8.055, 6.446], [3.443, 1.227, 4.978], [8.386, 0.381, 4.735], [0.812, 4.97, 10.264], [2.436, 7.858, 7.087], [5.942, 2.292, 0.966], [7.858, 9.471, 3.38], [4.153, 7.117, 9.012], [6.567, 8.284, 1.376], [3.332, 5.727, 5.804], [10.883, 7.854, 10.573], [10.267, 2.538, 3.189], [1.912, 5.379, 7.948], [5.727, 10.498, 5.052], [6.278, 1.78, 3.811], [5.787, 7.857, 3.854], [5.674, 4.688, 5.275], [1.929, 2.939, 8.988], [0.504, 6.282, 1.108], [8.373, 3.466, 1.453], [2.212, 1.143, 7.147], [9.838, 7.107, 4.606], [1.569, 1.989, 3.225], [1.391, 8.771, 1.07], [6.518, 10.81, 8.985], [6.938, 8.174, 8.801], [5.053, 6.418, 11.315], [7.401, 3.762, 7.424], [10.93, 3.77, 0.89], [0.71, 6.262, 5.876], [11.172, 2.461, 7.198], [9.675, 7.546, 8.234], [1.338, 7.369, 3.464], [6.154, 11.242, 2.28], [10.208, 8.487, 1.705], [3.752, 7.829, 2.056], [11.22, 0.697, 4.771], [11.128, 0.325, 2.079], [0.133, 9.132, 5.385]], "Si": [[11.327, 7.794, 0.829], [0.85, 4.784, 0.568], [3.642, 1.664, 6.561], [10.135, 8.605, 9.37], [9.853, 3.681, 2.061], [0.062, 1.343, 3.324], [7.084, 8.116, 2.925], [5.022, 11.208, 8.559], [3.093, 2.193, 3.674], [7.657, 9.681, 8.655], [4.103, 4.368, 5.443], [1.019, 1.909, 8.063], [9.011, 5.922, 3.867], [4.627, 5.845, 9.863], [0.61, 10.619, 9.682], [2.089, 6.313, 6.674], [5.641, 1.474, 2.359], [7.214, 4.277, 8.999], [1.978, 4.531, 9.281]]}}, "structure_relaxed_by_dft": {"cubic_cell_side_angstrom": 11.246, "positions_angstrom": {"Ca": [[9.273, 9.767, 5.278], [9.525, 2.211, 5.646], [3.444, 2.505, 0.108], [1.676, 10.616, 5.346], [8.865, 10.112, 0.982]], "Ge": [[3.975, 8.201, 7.679], [2.448, 8.534, 2.92], [0.196, 7.463, 4.764], [3.328, 10.441, 10.658], [7.998, 6.846, 8.164], [7.092, 4.858, 5.976], [4.964, 7.93, 0.8], [4.984, 8.859, 4.939], [7.557, 2.297, 0.262], [0.997, 10.498, 1.344], [6.835, 0.033, 3.998]], "O": [[4.095, 9.913, 7.976], [11.188, 10.504, 11.089], [2.445, 0.135, 0.608], [2.075, 9.836, 9.623], [4.557, 9.269, 10.985], [3.826, 3.299, 6.548], [7.426, 6.459, 6.561], [8.305, 0.807, 0.215], [3.384, 3.706, 4.017], [4.218, 0.503, 9.823], [1.855, 10.225, 2.949], [3.929, 1.711, 2.353], [3.462, 4.707, 9.965], [2.184, 3.959, 1.02], [9.875, 5.021, 2.818], [8.222, 5.39, 9.129], [3.286, 8.982, 4.532], [0.579, 0.789, 9.074], [8.399, 4.636, 4.822], [8.748, 9.377, 9.821], [5.726, 5.014, 8.935], [7.241, 3.009, 9.913], [11.033, 9.595, 8.573], [8.265, 9.772, 7.201], [7.785, 6.617, 3.012], [4.874, 1.045, 7.311], [5.154, 7.966, 6.438], [3.417, 1.239, 4.925], [8.304, 0.488, 4.761], [0.806, 4.914, 10.19], [2.376, 7.831, 7.057], [5.867, 2.258, 0.93], [7.853, 9.429, 3.387], [4.077, 7.116, 9.008], [6.588, 8.287, 1.362], [3.28, 5.754, 5.708], [10.844, 7.76, 10.488], [10.124, 2.486, 3.191], [1.964, 5.314, 7.888], [5.691, 10.451, 5.087], [6.181, 1.826, 3.788], [5.777, 7.814, 3.835], [5.6, 4.691, 5.136], [1.985, 2.893, 8.973], [0.517, 6.185, 1.124], [8.28, 3.43, 1.41], [2.218, 1.15, 7.105], [9.746, 7.039, 4.567], [1.488, 1.949, 3.217], [1.384, 8.681, 1.094], [6.474, 10.723, 8.926], [6.872, 8.066, 8.76], [5.121, 6.376, 11.236], [7.307, 3.686, 7.298], [10.852, 3.659, 0.874], [0.645, 6.199, 5.886], [11.127, 2.546, 7.168], [9.632, 7.442, 8.157], [1.357, 7.277, 3.465], [6.091, 11.154, 2.297], [10.11, 8.367, 1.706], [3.764, 7.785, 2.036], [11.087, 0.662, 4.81], [10.975, 0.256, 2.114], [0.151, 9.066, 5.344]], "Si": [[0.004, 7.69, 0.838], [0.851, 4.69, 0.576], [3.634, 1.698, 6.498], [10.079, 8.505, 9.293], [9.76, 3.613, 2.034], [11.242, 1.285, 3.348], [7.083, 8.077, 2.92], [4.998, 11.167, 8.477], [3.017, 2.183, 3.616], [7.592, 9.575, 8.599], [4.029, 4.388, 5.34], [1.036, 1.921, 8.022], [8.948, 5.857, 3.808], [4.628, 5.833, 9.795], [0.596, 10.536, 9.602], [2.053, 6.284, 6.634], [5.562, 1.468, 2.337], [7.143, 4.208, 8.873], [2.002, 4.494, 9.236]]}}, "run_times": ["melt and quench on the learned potential PET-MAD-S 1.6 (with VASP's single points, to correct its pressure), 6 runs (97 to 100 atoms): 8,166 to 10,441 s each on 4 vCPUs (AMD EPYC).", "r²SCAN+rVV10 relaxation in VASP, 6 runs (97 to 100 atoms): 535 to 1,759 s each on 16 vCPUs (AMD EPYC, Intel Xeon).", "r²SCAN response to a field in VASP, 4 runs (97 to 100 atoms): 1,802 to 2,793 s each on 16 vCPUs (AMD EPYC).", "r²SCAN response to a field in VASP (again, by damped steps, as the Born charges had missed their sum rule), 2 runs (99 to 100 atoms): 3,306 to 3,796 s each on 16 vCPUs (AMD EPYC).", "r²SCAN+rVV10 force constants in VASP, 4 runs (97 to 100 atoms): 940 to 1,570 s each on 16 vCPUs (AMD EPYC).", "r²SCAN+rVV10 elastic constants in VASP, 6 runs (97 to 100 atoms): 1,872 to 2,689 s each on 16 vCPUs (AMD EPYC, Intel Xeon).", "HSE06 levels in VASP, 4 runs (97 to 100 atoms): 235 to 326 s each on 16 vCPUs (AMD EPYC, Intel Xeon).", "r²SCAN optical spectrum in VASP, 4 runs (97 to 100 atoms): 864 to 1,017 s each on 16 vCPUs (AMD EPYC)."]}